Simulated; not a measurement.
{"material": "amorphous SiO₂/largely crystalline HfO₂ with an oxide layer of 50% Gd and 50% La, at 10.9×10¹⁴ cations/cm²", "family": "thinner and thicker dipole layers between amorphous silica and largely crystalline hafnia", "design": {"dopant": "Gd", "codopant": "La", "share": 50, "cations": 12}, "added_cations_1e14_per_cm2": {"Gd": 5.44, "La": 5.44}, "method": "Learned potentials made this structure. NEP89 quenched the two films, and PET-MAD relaxed them, and then, with every mass set to 25 u, melted the middle of the stack at 5000 K, held it at 3200 K for 4.5 ps, cooled it to 1400 K in 9 ps and then to 100 K, and relaxed it. r²SCAN in VASP at 420 eV (PAW, Γ point, dipole correction) then relaxed it for up to 12 steps, towards 0.12 eV/Å. Atoms tagged 0 stayed where the potentials put them, and those tagged 2 moved as one body. A threshold shift is the vacuum step of a blank, which is the same stack with a layer of HfO₂, less this stack's. The learned potential is poor for open 4f shells, so it melted Y in place of Gd, and only the DFT relaxation tells the two apart. There Gd is trivalent, with its 4f electrons held in the core, so their levels are left out of the gap. Our DFT code has no PAW file of Eu, Gd or Yb with 4f in the core, so VASP calculated these cells. The undoped ones are our DFT code's. The blank's layer has as many cations as this one. What HSE06 adds to the blank is taken from a blank with eight. No cell was tested for whether bonds still join the silica to the hafnia.", "check_against_measurements": "At this dose the method failed its check. With La, Al and Y, mean shifts from the blank were 0.37 V off, where predicting no shift gives 0.29, though the three came out in the measured order. From the stack with no layer, which wasn't the check's zero, they were 0.20 V off. The measured values were interpolated or scaled from other doses, and the other elements and quantities are unchecked at this one. Measured with Gd alone, in other stacks: about −0.35 V from a cap of unknown dose, though +0.11 V without the gate's silicon overlayer (Caraveo-Frescas et al., Applied Physics Letters, 2012). Measured with La alone, in other stacks: −55 mV for each 10¹⁴/cm² (Suarez-Segovia et al., IEEE Electron Device Letters), and −0.35 V from a cap of unknown dose (Sato et al., VLSI Symposium 2008).", "limits": "There is no silicon channel, gate metal or fixed charge, and the layer was put at the interface by hand. The potentials have no explicit long-range electrostatics. PET-MAD's energies favour large dipoles more than r²SCAN's do, so it probably exaggerates differences between layers. The slab's free faces can set its gap. The melt's height is fixed by an assumed volume for each oxide, which the added thickness mostly repeats.", "note": "This is one small glass. Its step scatters from glass to glass by 0.6 to 1.2 V, depending on the layer, so only the mean of many is a prediction. A state's shares are of its weight inside VASP's PAW spheres, and another division would give other shares.", "zero_of_the_shifts": "The blank only adds HfO₂ to HfO₂, which should shift nothing, yet its vacuum step lies 0.41 ± 0.05 V from that of the stack with no layer, for an unknown cause. So the zero of these shifts is unsure by about that much, and those from the blank were mostly more negative than the measured ones.", "threshold_shift_of_all_cells_V": {"mean": -0.717, "standard_error": 0.077, "cells": 127, "mean_from_the_stack_with_no_layer": -0.307}, "r2SCAN": {"vacuum_step_hafnia_less_silica_eV": -1.175, "slab_gap_eV": 4.077, "highest_filled_state_shares": {"O": 0.98, "Si": 0.0, "Hf": 0.0, "La": 0.01, "Gd": 0.01}, "lowest_empty_state_shares": {"O": 0.15, "Si": 0.0, "Hf": 0.27, "La": 0.4, "Gd": 0.18}, "threshold_shift_V": -0.433, "largest_force_left_eV_per_angstrom": 0.155, "dopants": {"Gd": {"effective_coordination_number": 5.35, "oxygen_bond_angstrom": 2.296, "share_of_its_oxygens_on_Si": 0.62, "share_of_its_oxygens_on_Hf": 0.38}, "La": {"effective_coordination_number": 5.73, "oxygen_bond_angstrom": 2.436, "share_of_its_oxygens_on_Si": 0.58, "share_of_its_oxygens_on_Hf": 0.45}}, "Si_O_Si_bridges": 37, "oxygens_on_one_Si": 22, "O_O_bonds": 0}, "structure_from_the_learned_potentials": {"cell_angstrom": [10.5, 10.5, 31.0], "elements": "O Si O O O O Si O O O Si O O O Si O O Si O Si O Si O O O Si O Si Si O Si Si O O O O Si O O O O O Si O O O O O Si Si Si Si O O O O O O O O Si O O Si Si Si O O Si O Si O Hf O O O Hf Hf Hf O O O Hf Hf O O O Hf Hf O O Hf O O O O Hf O O Hf Hf Hf O O O O O O Hf O Hf O O O O O Hf O Hf Hf O Hf O Hf O O O O O O Hf O Hf O O O O O Hf Hf O O O O O O O La Gd O La Gd O O Gd Gd Gd O La O O O Gd La O O O O La O O La O O", "tags": "101011110110010110111010100010111101110000100001001010100100000101101100222222211122122112121111122112221122211121212121212121212211221212111211111111111111111111111111111111", "positions_angstrom": [[4.716, 0.586, 16.158], [9.276, 6.598, 8.841], [0.769, 2.003, 11.082], [2.996, 5.014, 5.124], [8.873, 2.663, 10.368], [4.992, 9.459, 18.22], [2.275, 5.74, 15.526], [7.326, 4.082, 14.448], [1.563, 6.036, 6.855], [8.89, 6.41, 10.381], [1.58, 9.395, 12.283], [9.256, 2.443, 7.409], [2.486, 1.594, 8.849], [7.017, 9.642, 16.522], [8.118, 1.306, 7.298], [7.673, 0.554, 11.364], [0.173, 4.518, 11.132], [5.619, 5.34, 8.395], [3.898, 1.138, 11.052], [2.938, 0.416, 9.92], [8.434, 5.1, 16.652], [3.418, 9.474, 7.378], [4.757, 2.149, 13.282], [8.483, 7.932, 8.323], [8.332, 10.489, 13.814], [4.455, 5.193, 5.827], [5.246, 6.572, 5.465], [1.819, 4.564, 6.192], [7.518, 9.835, 12.544], [4.248, 5.209, 7.485], [4.689, 2.512, 11.659], [0.099, 3.198, 10.251], [4.102, 6.826, 11.806], [8.252, 6.144, 12.924], [0.328, 7.123, 8.788], [6.066, 9.358, 12.954], [7.903, 3.71, 15.975], [3.522, 3.628, 11.624], [0.644, 3.569, 8.696], [4.739, 2.2, 7.541], [10.146, 8.079, 6.414], [4.772, 8.794, 6.803], [8.111, 7.108, 11.602], [6.522, 4.073, 7.876], [7.016, 1.912, 6.264], [3.622, 9.763, 8.981], [6.17, 6.789, 7.923], [6.13, 2.554, 10.831], [5.922, 2.996, 6.785], [5.887, 7.631, 6.55], [7.459, 1.78, 10.259], [8.675, 8.676, 6.897], [1.874, 10.064, 10.788], [8.685, 10.321, 6.946], [2.961, 9.684, 13.168], [0.257, 4.085, 6.089], [2.465, 3.141, 6.713], [5.944, 4.981, 12.447], [2.119, 8.528, 7.232], [7.323, 1.287, 8.712], [10.026, 3.853, 7.542], [3.101, 0.407, 6.645], [5.366, 3.873, 5.525], [5.399, 6.042, 11.322], [0.922, 7.451, 7.294], [5.421, 9.746, 16.662], [6.561, 7.148, 11.142], [9.201, 5.213, 7.942], [6.947, 5.455, 13.64], [5.242, 5.249, 9.93], [3.167, 1.871, 7.393], [7.318, 8.254, 6.06], [9.819, 2.472, 24.346], [8.464, 9.476, 25.806], [3.214, 5.972, 25.816], [8.464, 5.972, 25.808], [9.832, 5.971, 24.339], [7.162, 4.22, 25.445], [9.832, 9.473, 24.338], [9.546, 6.028, 22.201], [4.713, 8.426, 15.956], [4.47, 9.512, 22.196], [1.917, 7.722, 25.446], [7.169, 7.723, 25.438], [6.647, 3.045, 16.753], [8.406, 0.736, 23.856], [6.014, 2.474, 25.874], [0.415, 9.255, 20.375], [8.187, 7.713, 21.695], [3.156, 4.214, 23.865], [6.628, 4.396, 20.056], [1.909, 0.724, 25.453], [9.348, 4.339, 20.096], [1.972, 9.776, 21.588], [9.614, 2.448, 22.183], [7.108, 9.48, 21.922], [2.769, 4.114, 18.249], [0.762, 2.472, 25.876], [5.685, 4.22, 24.061], [3.163, 4.091, 21.73], [3.11, 7.951, 21.83], [4.58, 5.972, 24.344], [0.436, 4.22, 24.063], [6.024, 5.977, 25.866], [9.169, 7.983, 16.466], [1.292, 4.496, 21.351], [3.168, 7.724, 23.862], [5.684, 0.726, 24.062], [4.567, 2.474, 24.353], [6.988, 6.014, 21.926], [3.344, 0.808, 21.708], [2.895, 5.99, 14.095], [6.025, 9.471, 25.868], [3.832, 4.641, 19.889], [5.694, 7.724, 24.05], [1.248, 2.806, 17.986], [7.162, 0.725, 25.445], [7.193, 0.35, 19.79], [4.579, 9.474, 24.346], [5.585, 6.079, 20.304], [3.205, 2.475, 25.834], [0.167, 5.9, 20.484], [8.406, 4.213, 23.857], [8.018, 4.185, 21.664], [0.772, 5.976, 25.87], [1.489, 7.376, 20.92], [3.213, 9.475, 25.818], [4.349, 2.533, 22.275], [0.436, 0.727, 24.062], [3.154, 0.736, 23.867], [5.777, 9.505, 20.322], [4.492, 0.641, 20.12], [1.911, 4.219, 25.452], [8.456, 2.474, 25.825], [9.575, 7.661, 20.033], [0.446, 7.723, 24.053], [7.185, 2.347, 21.49], [8.419, 7.724, 23.852], [8.33, 0.66, 21.596], [0.66, 2.645, 15.785], [9.651, 9.347, 22.149], [0.772, 9.47, 25.869], [1.622, 9.325, 18.733], [9.941, 0.552, 20.176], [3.368, 5.032, 16.556], [0.602, 0.02, 12.991], [4.013, 2.622, 17.858], [1.961, 5.683, 11.9], [4.762, 2.641, 15.495], [4.251, 7.845, 20.222], [6.884, 7.091, 16.79], [9.082, 10.03, 15.838], [1.216, 5.646, 18.653], [5.307, 6.333, 18.272], [4.446, 8.134, 13.654], [2.419, 1.54, 13.042], [10.328, 6.286, 16.986], [6.2, 6.519, 14.592], [3.328, 7.604, 18.021], [2.63, 2.121, 15.419], [0.925, 4.788, 15.71], [1.777, 7.122, 16.241], [0.237, 2.606, 20.317], [9.544, 1.787, 12.736], [0.427, 0.684, 16.324], [2.311, 2.242, 20.756], [6.847, 7.724, 20.036], [4.126, 5.978, 22.109], [6.047, 2.345, 19.231], [1.219, 7.849, 12.2], [9.085, 2.628, 15.706], [2.547, 0.683, 17.569], [8.48, 8.638, 11.945], [0.73, 2.758, 13.808]]}, "structure_after_r2SCAN": {"cell_angstrom": [10.5, 10.5, 31.0], "elements": "O Si O O O O Si O O O Si O O O Si O O Si O Si O Si O O O Si O Si Si O Si Si O O O O Si O O O O O Si O O O O O Si Si Si Si O O O O O O O O Si O O Si Si Si O O Si O Si O Hf O O O Hf Hf Hf O O O Hf Hf O O O Hf Hf O O Hf O O O O Hf O O Hf Hf Hf O O O O O O Hf O Hf O O O O O Hf O Hf Hf O Hf O Hf O O O O O O Hf O Hf O O O O O Hf Hf O O O O O O O La Gd O La Gd O O Gd Gd Gd O La O O O Gd La O O O O La O O La O O", "tags": "101011110110010110111010100010111101110000100001001010100100000101101100222222211122122112121111122112221122211121212121212121212211221212111211111111111111111111111111111111", "positions_angstrom": [[5.023, 0.919, 15.971], [9.276, 6.598, 8.841], [0.789, 2.077, 11.098], [2.996, 5.014, 5.124], [8.928, 2.783, 10.314], [5.364, 9.831, 18.038], [2.546, 6.026, 15.407], [7.329, 4.215, 14.408], [1.563, 6.036, 6.855], [8.909, 6.434, 10.382], [1.608, 9.538, 12.408], [9.256, 2.443, 7.409], [2.486, 1.594, 8.849], [7.336, 9.933, 16.269], [8.118, 1.306, 7.298], [7.774, 0.668, 11.291], [0.252, 4.61, 11.1], [5.619, 5.34, 8.395], [4.061, 1.198, 10.941], [3.004, 0.451, 9.928], [8.662, 5.373, 16.45], [3.418, 9.474, 7.378], [4.952, 2.258, 13.155], [8.483, 7.932, 8.323], [8.388, 10.69, 13.704], [4.455, 5.193, 5.827], [5.246, 6.572, 5.465], [1.819, 4.564, 6.192], [7.611, 9.975, 12.459], [4.248, 5.209, 7.485], [4.799, 2.596, 11.555], [0.136, 3.271, 10.25], [4.117, 6.98, 11.639], [8.308, 6.24, 12.892], [0.328, 7.123, 8.788], [6.148, 9.498, 12.825], [8.13, 3.947, 15.875], [3.566, 3.652, 11.553], [0.644, 3.569, 8.696], [4.739, 2.2, 7.541], [10.146, 8.079, 6.414], [4.772, 8.794, 6.803], [8.16, 7.208, 11.574], [6.522, 4.073, 7.876], [7.016, 1.912, 6.264], [3.622, 9.763, 8.981], [6.17, 6.789, 7.923], [6.233, 2.701, 10.745], [5.922, 2.996, 6.785], [5.887, 7.631, 6.55], [7.535, 1.879, 10.211], [8.675, 8.676, 6.897], [1.952, 10.215, 10.914], [8.685, 10.321, 6.946], [3.006, 9.864, 13.248], [0.257, 4.085, 6.089], [2.465, 3.141, 6.713], [5.935, 5.14, 12.447], [2.119, 8.528, 7.232], [7.323, 1.287, 8.712], [10.026, 3.853, 7.542], [3.101, 0.407, 6.645], [5.366, 3.873, 5.525], [5.426, 6.163, 11.268], [0.922, 7.451, 7.294], [5.747, 10.08, 16.464], [6.612, 7.242, 11.107], [9.201, 5.213, 7.942], [6.98, 5.606, 13.602], [5.286, 5.278, 9.933], [3.167, 1.871, 7.393], [7.318, 8.254, 6.06], [10.19, 2.932, 24.09], [8.836, 9.936, 25.551], [3.585, 6.432, 25.56], [8.835, 6.432, 25.552], [10.203, 6.431, 24.083], [7.534, 4.68, 25.19], [10.203, 9.933, 24.082], [9.921, 6.469, 21.976], [4.967, 8.757, 15.828], [4.839, 9.98, 21.962], [2.288, 8.182, 25.19], [7.54, 8.183, 25.182], [6.955, 3.264, 16.741], [8.777, 1.196, 23.6], [6.386, 2.934, 25.618], [0.772, 9.68, 20.171], [8.555, 8.164, 21.455], [3.527, 4.675, 23.609], [7.037, 4.868, 19.86], [2.281, 1.184, 25.198], [9.738, 4.834, 19.845], [2.347, 10.238, 21.34], [9.985, 2.911, 21.948], [7.489, 9.922, 21.676], [3.118, 4.467, 18.125], [1.133, 2.932, 25.62], [6.056, 4.68, 23.806], [3.542, 4.541, 21.513], [3.484, 8.431, 21.596], [4.951, 6.433, 24.088], [0.807, 4.68, 23.807], [6.395, 6.438, 25.61], [9.471, 8.23, 16.323], [1.679, 4.939, 21.157], [3.54, 8.184, 23.606], [6.055, 1.186, 23.806], [4.939, 2.934, 24.097], [7.374, 6.479, 21.719], [3.702, 1.26, 21.461], [3.162, 6.173, 13.962], [6.396, 9.931, 25.612], [4.273, 5.014, 19.694], [6.066, 8.184, 23.794], [1.555, 3.221, 17.797], [7.534, 1.185, 25.189], [7.527, 0.818, 19.586], [4.95, 9.934, 24.09], [5.961, 6.52, 20.117], [3.577, 2.935, 25.578], [0.57, 6.346, 20.311], [8.778, 4.673, 23.601], [8.41, 4.652, 21.424], [1.144, 6.436, 25.614], [1.85, 7.837, 20.74], [3.584, 9.935, 25.562], [4.719, 2.973, 22.027], [0.807, 1.187, 23.807], [3.526, 1.196, 23.611], [6.142, 9.939, 20.079], [4.825, 1.044, 19.881], [2.282, 4.68, 25.196], [8.827, 2.934, 25.569], [9.955, 8.083, 19.81], [0.818, 8.183, 23.797], [7.581, 2.811, 21.285], [8.79, 8.185, 23.596], [8.684, 1.11, 21.358], [0.918, 2.954, 15.668], [10.024, 9.784, 21.923], [1.143, 9.93, 25.613], [1.972, 9.71, 18.54], [10.289, 0.964, 19.969], [3.664, 5.396, 16.45], [0.596, 0.123, 13.139], [4.318, 2.987, 17.67], [2.025, 5.815, 11.876], [5.067, 2.979, 15.302], [4.628, 8.275, 20.02], [7.173, 7.433, 16.61], [9.506, 10.234, 15.583], [1.654, 6.051, 18.519], [5.637, 6.724, 18.106], [4.522, 8.293, 13.579], [2.539, 1.73, 12.96], [10.59, 6.528, 16.896], [6.296, 6.695, 14.554], [3.636, 7.959, 17.837], [2.878, 2.472, 15.257], [1.202, 5.072, 15.559], [2.032, 7.429, 16.058], [0.595, 3.039, 20.044], [9.584, 2.022, 12.752], [0.736, 1.029, 16.23], [2.709, 2.713, 20.482], [7.214, 8.16, 19.817], [4.502, 6.424, 21.881], [6.334, 2.811, 19.092], [1.275, 7.982, 12.314], [9.332, 2.92, 15.509], [2.901, 1.058, 17.391], [8.556, 8.734, 11.904], [0.873, 2.979, 13.698]]}, "run_times": ["melt and quench of 2 cells with the learned potential PET-MAD, 64 runs (174 atoms): 2,532 to 4,941 s each on 4 vCPUs (AMD EPYC, Intel Xeon).", "r²SCAN relaxation in VASP, 127 runs (174 atoms): 2,236 to 8,205 s each on 16 vCPUs (AMD EPYC, Intel Xeon).", "HSE06 single point in VASP, 4 runs (174 atoms): 1,864 to 2,504 s each on 16 vCPUs (AMD EPYC, Intel Xeon)."]}